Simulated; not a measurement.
{"formula": "Y3AgAl8", "space_group": "R3m", "property": "orbital make-up of the electronic states", "method": {"name": "r²SCAN, with Löwdin's projections of the states", "program": "our DFT code", "known_error": "In our tests on 61 crystals, our DFT code and VASP agreed within 0.05 eV on a centre and 1 point on a share nine times in ten, but another choice of orbitals often changes a share by 10 to 60% of itself, and typically moves a centre by 0.1 eV, or by 0.3 for an early metal's d and 0.7 for a metal's p."}, "notes": ["Our DFT code projects the states on free atoms' orbitals, made orthogonal by Löwdin's method, and our own script averages over energy, so counts and shares are approximate.", "A shell's centre is the mean energy of the middle 80% of its filled states, over all its element's atoms, and its marks are the means around their 10% and 90% points. Its count includes its share of the bonds, so a formally empty shell has one too.", "Energies are from the Fermi level, and states are counted down to −12 eV, or −17 for Y 4d and Al 3p. A shell may have gaps between its marks, so its centre is a mean and needn't be a level. Weight in a distant band can pull a mark far out, and the centre too.", "Densities of states are of both spins, and are converged to about 5%, except beside narrow peaks and in dips. Those at the Fermi level are averaged over about 0.1 eV, so beside a steep edge they take in its tail.", "The rest of the states lies in shells that aren't named, such as most elements' outer s, or in no orbital, as between the atoms. Most metals' empty p shells aren't projected on, so their neighbours' counts and shares take in part of that weight.", "The d shell of Y is wide enough to take in part of the neighbours' states, so its weight in the filled states and at the Fermi level can be too high."], "structure": {"cell": {"a": 5.533, "c": 26.727}, "sites": [["Y", "3a", 0, 0, 0], ["Y", "3a", 0, 0, 0.1291], ["Y", "3a", 0, 0, 0.5092], ["Ag", "3a", 0, 0, 0.6424], ["Al", "3a", 0, 0, 0.3151], ["Al", "3a", 0, 0, 0.8155], ["Al", "9b", 0.1649, 0.8351, 0.3994], ["Al", "9b", 0.1678, 0.8322, 0.8982]], "relaxed_in": "r²SCAN", "starting_structure": "a calculated one from the Alexandria database"}, "values": {"filled_shells": {"Y 4d": {"electrons_per_atom": 2.2, "centre_eV": -1.99, "lower_mark_eV": -5.6, "upper_mark_eV": -0.2}, "Ag 4d": {"electrons_per_atom": 9.8, "centre_eV": -5.12, "lower_mark_eV": -5.5, "upper_mark_eV": -4.0}, "Al 3p": {"electrons_per_atom": 2.2, "centre_eV": -3.37, "lower_mark_eV": -7.4, "upper_mark_eV": -0.7}}, "states_at_the_fermi_level_per_eV_per_atom": 0.5, "mean_states_per_eV_per_atom_in_ranges_from_the_fermi_level": {"−1.5 to 0 eV": 0.46, "−0.3 to 0 eV": 0.55, "0 to 0.3 eV": 0.47, "0 to 1.5 eV": 0.43}, "shares_at_the_fermi_level_percent": {"Y 4d": 45, "Al 3p": 39, "Ag 4d": 1, "the rest": 15}, "states_at_the_fermi_level_per_eV_per_atom_of_its_element": {"Y 4d": 0.9, "Ag 4d": 0.079, "Al 3p": 0.29}}, "ground_state": {"method": "r²SCAN", "program": "our DFT code", "energy_above_hull_meV_per_atom": 108, "magnetic_order": "none"}, "notes_on_the_results": {"notes": ["Within 1.5 eV of the Fermi level the density of states, per eV and atom and averaged over about 0.1 eV, is highest (0.63) at +1.45 eV. Within 1.5 eV of the Fermi level it is lowest (0.24) at +0.90 eV."]}, "run_times": {"this_property": ["Our DFT code, r²SCAN single point with density of states (12 atoms, 8×8×8 k-mesh, 14×14×14 k-mesh for the density of states): 73 s on 16 vCPUs (Intel Xeon)."]}}